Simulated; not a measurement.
{"formula": "Ta4CoRh5", "space_group": "P-1", "property": "orbital make-up of the electronic states", "method": {"name": "r²SCAN, with Löwdin's projections of the states", "program": "our DFT code", "known_error": "In our tests on 61 crystals, our DFT code and VASP agreed within 0.05 eV on a centre and 1 point on a share nine times in ten, but another choice of orbitals often changes a share by 10 to 60% of itself, and typically moves a centre by 0.1 eV, or by 0.3 for an early metal's d and 0.7 for a metal's p."}, "notes": ["Our DFT code projects the states on free atoms' orbitals, made orthogonal by Löwdin's method, and our own script averages over energy, so counts and shares are approximate.", "A shell's centre is the mean energy of the middle 80% of its filled states, over all its element's atoms, and its marks are the means around their 10% and 90% points. Its count includes its share of the bonds, so a formally empty shell has one too.", "Energies are from the Fermi level, and states are counted down to −12 eV, or −17 for Ta 5d. A shell may have gaps between its marks, so its centre is a mean and needn't be a level. Weight in a distant band can pull a mark far out, and the centre too.", "Densities of states are of both spins, and are converged to about 5%, except beside narrow peaks and in dips. Those at the Fermi level are averaged over about 0.1 eV, so beside a steep edge they take in its tail.", "The rest of the states lies in shells that aren't named, such as most elements' outer s, or in no orbital, as between the atoms. Most metals' empty p shells aren't projected on, so their neighbours' counts and shares take in part of that weight.", "These states are calculated without spin–orbit coupling, which would split Ta 5d.", "The remaining notes are on the crystal's structure and ground state.", "r²SCAN puts the magnetic metals Cr, Fe and Co too low in energy beside many of their compounds, so one that has been made can seem unstable, most of all where that element is among its competing phases.", "r²SCAN can give a metal moments that are too large, or that the real one lacks, and can choose the wrong order."], "caution": "The crystal's structure or ground state is in some doubt; see the notes after the results.", "structure": {"cell": {"a": 4.716, "b": 5.473, "c": 6.332, "alpha": 76.21, "beta": 74.12, "gamma": 76.25}, "sites": [["Ta", "2i", 0.1853, 0.3067, 0.6313], ["Ta", "2i", 0.366, 0.1219, 0.1898], ["Co", "1a", 0, 0, 0], ["Rh", "1c", 0, 0.5, 0], ["Rh", "2i", 0.2208, 0.8141, 0.5965], ["Rh", "2i", 0.3932, 0.6015, 0.2083]], "relaxed_in": "r²SCAN", "starting_structure": "a calculated one from the Alexandria database"}, "values": {"filled_shells": {"Ta 5d": {"electrons_per_atom": 3.8, "centre_eV": -3.1, "lower_mark_eV": -5.4, "upper_mark_eV": -0.5}, "Co 3d": {"electrons_per_atom": 7.8, "centre_eV": -2.21, "lower_mark_eV": -4.1, "upper_mark_eV": -0.9}, "Rh 4d": {"electrons_per_atom": 8.2, "centre_eV": -3.32, "lower_mark_eV": -5.3, "upper_mark_eV": -1.3}}, "states_at_the_fermi_level_per_eV_per_atom": 0.75, "mean_states_per_eV_per_atom_in_ranges_from_the_fermi_level": {"−1.5 to 0 eV": 0.8, "−0.3 to 0 eV": 0.76, "0 to 0.3 eV": 0.68, "0 to 1.5 eV": 0.79}, "shares_at_the_fermi_level_percent": {"Ta 5d": 51, "Rh 4d": 31, "Co 3d": 8, "the rest": 10}, "states_at_the_fermi_level_per_eV_per_atom_of_its_element": {"Ta 5d": 0.95, "Co 3d": 0.6, "Rh 4d": 0.47}}, "ground_state": {"method": "r²SCAN", "program": "our DFT code", "energy_above_hull_meV_per_atom": 73, "magnetic_order": "antiferromagnetic", "kind_of_order_is_decided_in_this_method": false}, "notes_on_the_results": {"notes": ["Within 1.5 eV of the Fermi level the density of states, per eV and atom and averaged over about 0.1 eV, is highest (1.23) at the lower end of that range. Within 1.5 eV of the Fermi level it is lowest (0.59) at −0.40 eV.", "The remaining notes are on the crystal's structure and ground state.", "The magnetic order is undecided, since the lowest states are too close to rank with confidence."]}, "run_times": {"this_property": ["Our DFT code, r²SCAN single point with density of states (20 atoms, 210 k-points, 1,188-point k-mesh for the density of states, spin-polarised): 4.3 min on 16 vCPUs (AMD EPYC)."]}}